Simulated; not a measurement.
{"formula": "Ca2MgZn5", "space_group": "Cmcm", "property": "orbital make-up of the electronic states", "method": {"name": "r²SCAN, with Löwdin's projections of the states", "program": "our DFT code", "known_error": "In our tests on 61 crystals, our DFT code and VASP agreed within 0.05 eV on a centre and 1 point on a share nine times in ten, but another choice of orbitals often changes a share by 10 to 60% of itself, and typically moves a centre by 0.1 eV, or by 0.3 for an early metal's d and 0.7 for a metal's p."}, "notes": ["Our DFT code projects the states on free atoms' orbitals, made orthogonal by Löwdin's method, and our own script averages over energy, so counts and shares are approximate.", "A shell's centre is the mean energy of the middle 80% of its filled states, over all its element's atoms, and its marks are the means around their 10% and 90% points. Its count includes its share of the bonds, so a formally empty shell has one too.", "In our tests against measurement (in arXiv:1505.05245 and arXiv:2007.11150), r²SCAN put the d states of Zn and Cd 1.6 to 3.2 eV too high.", "Energies are from the Fermi level, and states are counted down to −17 eV. A shell may have gaps between its marks, so its centre is a mean and needn't be a level. Weight in a distant band can pull a mark far out, and the centre too.", "Densities of states are of both spins, and are converged to about 5%, except beside narrow peaks and in dips. Those at the Fermi level are averaged over about 0.1 eV, so beside a steep edge they take in its tail.", "The empty d shell of Ca is projected on for the shares, and not for the counts.", "The d shell of Ca is wide enough to take in part of the neighbours' states, so its weight at the Fermi level can be too high."], "caution": "Some of these results are doubtful; see the notes after them.", "structure": {"cell": {"a": 4.39, "b": 16.286, "c": 9.298}, "sites": [["Ca", "4a", 0, 0, 0], ["Ca", "4c", 0, 0.2046, 0.25], ["Mg", "4c", 0, 0.5581, 0.25], ["Zn", "4c", 0, 0.3921, 0.25], ["Zn", "8f", 0, 0.184, 0.6119], ["Zn", "8f", 0, 0.3423, 0.5136]], "relaxed_in": "r²SCAN", "starting_structure": "a calculated one from the Alexandria database"}, "values": {"filled_shells": {"Zn 3d": {"electrons_per_atom": 10.0, "centre_eV": -7.39, "lower_mark_eV": -7.9, "upper_mark_eV": -6.9}}, "states_at_the_fermi_level_per_eV_per_atom": 0.48, "mean_states_per_eV_per_atom_in_ranges_from_the_fermi_level": {"−1.5 to 0 eV": 0.43, "−0.3 to 0 eV": 0.48, "0 to 0.3 eV": 0.48, "0 to 1.5 eV": 0.42}, "shares_at_the_fermi_level_percent": {"Ca 3d": 38, "Zn 3d": 1, "the rest": 62}, "states_at_the_fermi_level_per_eV_per_atom_of_its_element": {"Ca 3d": 0.73, "Zn 3d": 0.006}}, "ground_state": {"method": "r²SCAN", "program": "our DFT code", "energy_above_hull_meV_per_atom": 88, "magnetic_order": "none"}, "notes_on_the_results": {"notes": ["Within 1.5 eV of the Fermi level the density of states, per eV and atom and averaged over about 0.1 eV, is highest (0.50) at −0.45 eV. It stays above half of that from −2.58 to +1.48 eV, which reaches beyond those 1.5 eV. Within 1.5 eV of the Fermi level it is lowest (0.25) at the upper end of that range.", "The rest of the states lies in shells that aren't named, such as most elements' outer s, or in no orbital, as between the atoms. At the Fermi level it is so large that the named shells are a poor description. Most metals' empty p shells aren't projected on, so their neighbours' counts and shares take in part of that weight."]}, "run_times": {"this_property": ["Our DFT code, r²SCAN single point with density of states, 2 runs (16 atoms, 324 k-points, 1,792-point k-mesh for the density of states): 47 s to 1.9 min each on 16 vCPUs.", "Of these, the runs added for the analysis of the shells (methods run: r²SCAN) used 31 vCPU-minutes.", "Of these, the runs added for the analysis of the Fermi level (methods run: r²SCAN) used 13 vCPU-minutes.", "A calculation may also rest on runs that weren't added for it."]}}